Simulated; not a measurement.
{"formula": "La5Pb3Se", "space_group": "P6_3/mcm", "property": "a calculation that gave no result", "of": {"calculation": "magnetocrystalline anisotropy", "settings": {"functional": "r2SCAN", "self-consistent": false}}, "method": {"name": "magnetocrystalline anisotropy, for the crystal as relaxed in r²SCAN", "program": "dft"}, "caution": "The crystal's structure or ground state is in some doubt; see the notes after the results.", "structure": {"cell": {"a": 9.716, "c": 7.237}, "sites": [["La", "4d", "1/3", "2/3", 0], ["La", "6g", 0.2504, 0, 0.25], ["Pb", "6g", 0.6059, 0, 0.25], ["Se", "2b", 0, 0, 0]], "relaxed_in": "r²SCAN", "starting_structure": "a calculated one from the Materials Project"}, "ground_state": {"method": "r²SCAN", "program": "dft", "energy_above_hull_meV_per_atom": 0, "magnetic_order": "ferromagnetic"}, "notes_on_the_results": {"notes": ["The anisotropy is not settled, since the spins' response to spin–orbit coupling could not be solved.", "The remaining notes are on the crystal's structure and ground state.", "DFT often gives a metal weak moments that the real one lacks, so this one's may not be real."]}, "run_times": {"this_calculation": ["r²SCAN single point with force-theorem magnetic anisotropy, stopped by an error (18 atoms, 80 k-points, spin-polarised): 91 s on 16 vCPUs (AMD EPYC)."]}}